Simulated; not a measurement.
{"formula": "Sr2ScPt3As4", "space_group": "P-4m2", "property": "orbital make-up of the electronic states", "method": {"name": "r²SCAN, with Löwdin's projections of the states", "program": "our DFT code", "known_error": "In our tests on 61 crystals, our DFT code and VASP agreed within 0.05 eV on a centre and 1 point on a share nine times in ten, but another choice of orbitals often changes a share by 10 to 60% of itself, and typically moves a centre by 0.1 eV, or by 0.3 for an early metal's d and 0.7 for a metal's p."}, "notes": ["Our DFT code projects the states on free atoms' orbitals, made orthogonal by Löwdin's method, and our own script averages over energy, so counts and shares are approximate.", "A shell's centre is the mean energy of the middle 80% of its filled states, over all its element's atoms, and its marks are the means around their 10% and 90% points. Its count includes its share of the bonds, so a formally empty shell has one too.", "Energies are from the Fermi level, and states are counted down to −12 eV, or −17 for Sc 3d, As 4s and As 4p. A shell may have gaps between its marks, so its centre is a mean and needn't be a level. Weight in a distant band can pull a mark far out, and the centre too.", "Densities of states are of both spins, and are converged to about 5%, except beside narrow peaks and in dips. Those at the Fermi level are averaged over about 0.1 eV, so beside a steep edge they take in its tail.", "The rest of the states lies in shells that aren't named, such as most elements' outer s, or in no orbital, as between the atoms. Most metals' empty p shells aren't projected on, so their neighbours' counts and shares take in part of that weight.", "The empty d shell of Sr is projected on for the shares, and not for the counts.", "The d shells of Sr and Sc are wide enough to take in part of the neighbours' states, so their weight in the filled states and at the Fermi level can be too high.", "These states are calculated without spin–orbit coupling, which would split Pt 5d."], "values": {"filled_shells": {"Sc 3d": {"electrons_per_atom": 1.9, "centre_eV": -2.24, "lower_mark_eV": -6.9, "upper_mark_eV": -0.4}, "Pt 5d": {"electrons_per_atom": 9.0, "centre_eV": -3.62, "lower_mark_eV": -5.7, "upper_mark_eV": -1.5}, "As 4s": {"electrons_per_atom": 1.7, "centre_eV": -11.52, "lower_mark_eV": -13.1, "upper_mark_eV": -5.5}, "As 4p": {"electrons_per_atom": 3.9, "centre_eV": -3.82, "lower_mark_eV": -6.5, "upper_mark_eV": -1.0}}, "states_at_the_fermi_level_per_eV_per_atom": 0.29, "mean_states_per_eV_per_atom_in_ranges_from_the_fermi_level": {"−1.5 to 0 eV": 0.49, "−0.3 to 0 eV": 0.35, "0 to 0.3 eV": 0.27, "0 to 1.5 eV": 0.35}, "shares_at_the_fermi_level_percent": {"As 4p": 34, "Pt 5d": 30, "Sc 3d": 16, "Sr 4d": 9, "As 4s": 4, "the rest": 7}, "states_at_the_fermi_level_per_eV_per_atom_of_its_element": {"Sr 4d": 0.13, "Sc 3d": 0.47, "Pt 5d": 0.28, "As 4s": 0.026, "As 4p": 0.25}}, "structure": {"cell": {"a": 4.447, "c": 10.515}, "sites": [["Sr", "2g", 0, 0.5, 0.2669], ["Sc", "1a", 0, 0, 0], ["Pt", "1b", 0.5, 0.5, 0], ["Pt", "2g", 0, 0.5, 0.6106], ["As", "1c", 0.5, 0.5, 0.5], ["As", "1d", 0, 0, 0.5], ["As", "2g", 0, 0.5, 0.8575]], "relaxed_in": "r²SCAN", "starting_structure": "a calculated one from the Alexandria database"}, "ground_state": {"method": "r²SCAN", "program": "our DFT code", "energy_above_hull_meV_per_atom": 104, "magnetic_order": "none"}, "notes_on_the_results": {"notes": ["Within 1.5 eV of the Fermi level the density of states, per eV and atom and averaged over about 0.1 eV, is highest (0.80) at −1.45 eV. Within 1.5 eV of the Fermi level it is lowest (0.18) at +0.70 eV."]}, "run_times": {"this_property": ["Our DFT code, r²SCAN single point with density of states, 2 runs (10 atoms, 256 k-points, 1,575-point k-mesh for the density of states): 30 to 32 s each on 16 vCPUs (AMD EPYC).", "Of these, the runs added for the analysis of the shells (methods run: r²SCAN) used 8.5 vCPU-minutes.", "Of these, the runs added for the analysis of the Fermi level (methods run: r²SCAN) used 8.0 vCPU-minutes.", "A calculation may also rest on runs that weren't added for it."]}}